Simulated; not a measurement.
{"formula": "GaAl3Sb4", "space_group": "P-43m", "property": "point defect", "of": {"defect": "Sb vacancy"}, "method": {"name": "r²SCAN+rVV10 supercell at one k-point, searched from several starting structures in PBEsol, corrected for its size, and set against HSE06's band edges", "program": "VASP 6.6.1, with our DFT code for the band edges and the permittivity, and pydefect 0.10.1 for the correction", "known_error": "Seven anion vacancies' levels were 0.6 eV from measured ones on average; formation energies were 0.5 eV off for Schottky and Frenkel pairs, nearly all in halides, and a like calculation of neutral oxygen vacancies was 0.8 eV off."}, "notes": ["Charges from +3 to −3 were calculated, in a supercell of 48 atoms whose images lie 10.6 Å apart. There, at one mean-value k-point, away from Γ, VASP relaxed 19 defect structures with PBEsol, and then, with r²SCAN+rVV10, the best at each charge that the defect held. A relaxation stops, often at its first step in the second functional, once it is predicted to gain under 4 meV more in the first or 8 meV in the second, and that gain is counted. One that runs out of steps may have up to 50 meV left. The size correction (after Kumagai and Oba) uses a static permittivity of 12.5.", "The remaining notes are on the crystal's structure and ground state.", "Without spin–orbit coupling, a narrow gap in r²SCAN+rVV10 of a compound of Sb, Te, Hg or Tl can be too wide as well as too narrow.", "With spin–orbit coupling a gap in r²SCAN+rVV10 is usually too narrow, so it needn't be nearer the real one than the gap without."], "caution": "Some of these results are doubtful; see the notes after them.", "structure": {"cell": {"a": 6.146}, "sites": [["Ga", "1a", 0, 0, 0], ["Al", "3c", 0, 0.5, 0.5], ["Sb", "4e", 0.2494, 0.2494, 0.2494]], "relaxed_in": "r²SCAN+rVV10", "starting_structure": "an ordered model of a disordered alloy, made by putting other elements into a structure from the Materials Project or the Crystallography Open Database and relaxing it with the learned potential PET-OMat"}, "values": {"host_band_gap_eV": 1.12, "stable_charges": [1, -1], "transition_levels": [{"charges": "+1/-1", "above_valence_band_eV": 0.48, "below_conduction_band_eV": 0.65}], "formation_energy_with_fermi_level_at_valence_band_top_eV": {"+3": 3.21, "+2": 3.18, "+1": 2.9, "0": 3.48, "-1": 3.85, "-2": 5.12, "-3": 6.33}, "formation_energy_with_fermi_level_in_mid_gap_eV": 3.29, "growth_for_these_energies": {"favours_the_defect": "most", "chemical_potentials_from_elements_at_0_K_eV": {"Sb": -0.41}, "in_equilibrium_with": ["elemental Ga", "solid AlSb from the Materials Project"]}, "opposite_growth": {"chemical_potentials_from_elements_at_0_K_eV": {"Sb": 0.0}, "in_equilibrium_with": ["elemental Sb"], "adds_to_formation_energy_eV": 0.41}, "capture_of_a_carrier": {"charge_before": 0, "captures": "hole", "zero_phonon_line_eV": 0.58, "relaxation_energy_eV": 0.39, "mean_phonon_energy_meV": 17, "huang_rhys_factor": 22.7, "classical_barrier_to_nonradiative_capture_eV": 0.02, "emission_peak_if_radiative_eV": null, "emission_width_at_300_K_eV": null}}, "ground_state": {"method": "r²SCAN+rVV10", "program": "our DFT code", "energy_above_hull_meV_per_atom": 2, "magnetic_order": "none"}, "notes_on_the_results": {"notes": ["Aligned by the mean electrostatic potential, HSE06's valence-band top lies 0.19 eV below r²SCAN+rVV10's, and its conduction-band bottom 0.18 eV above r²SCAN+rVV10's, whose gap is 0.75 eV with the supercell's settings. These values leave out spin–orbit coupling, which narrows the ground state's gap by 0.21 eV. Unless it is said below, a deep level stays put while those edges move, so its depth changes by that edge's shift.", "The level (+1/−1) takes more than one electron at once (negative U), and there the charge 0 lies 0.10 eV higher.", "At a charge of +1, its nearest Ga (at first 2.65 Å away) moves about 0.5 Å outwards, and its 3 nearest Al (at first 2.66 Å away) move by up to 0.5 Å outwards and 0.6 Å inwards. At a charge of −1, its nearest Ga (at first 2.65 Å away) moves about 0.55 Å inwards, and its 3 nearest Al (at first 2.66 Å away) move about 0.5 Å inwards.", "At a charge of −3 it or the atoms near it can rearrange, but the best such structure that was found misses being stable by 0.23 eV where it comes nearest: one Al atom nearby moves 1.0 Å towards the site, and then has 3 Sb at 2.80 to 3.00 Å, 2 Al at 2.81 Å and 1 Ga at 3.17 Å, while 2 other Al atoms move 0.7 to 0.8 Å towards the site.", "These energies put the crystal 2 meV per atom above its competing phases of other formulas, which is within the functional's error, so it is taken as level with them, which narrows the chemical potentials' range or fixes them.", "At a charge of 0 the defect can capture a hole from the valence-band top, which frees 0.58 eV. The atoms then move, by 8.1 amu^½ Å in mass-weighted distance, and give 0.39 eV to phonons, so the emission peaks at 0.19 eV. By the forces that set off that motion, the phonons' mean energy is 17 meV, and so the Huang–Rhys factor is 23. That makes the band 0.19 eV wide at half its height in the cold, and 0.34 eV at 300 K. The two states' parabolas cross 0.02 eV up, which is the classical barrier to capture without light. Any error in HSE06's gap passes into these energies. This capture is at the level (+1/0), 0.58 eV above the valence-band top and 0.54 eV below the conduction-band bottom. That isn't among the levels above, since the state at a charge of 0 misses being stable by 0.10 eV where it comes nearest. In that state, with one unpaired electron and 43% of the atoms' spin on two Al, its nearest Ga (at first 2.65 Å away) moves about 0.5 Å outwards, and its 3 nearest Al (at first 2.66 Å away) move by 0.4 to 0.9 Å inwards. Stiff modes rule the phonons' mean energy, so the Huang–Rhys factor is a lower bound. By these energies so much of what the capture frees goes to phonons that it would hardly give light, so its peak and width are only for information. In our tests in GaN, this method's emission peaks were 0.15 to 0.9 eV too low.", "The size correction reaches 1.7 eV, so the energy at a charge of −3 is less sure. Only the nearest neighbours are listed, so longer bonds may be left out."]}, "run_times": {"this_property": ["Our DFT code, r²SCAN single point, 2 runs (8 atoms): 5 s (54 k-points) and 8 s (256 k-points) on 4 vCPUs (AMD EPYC).", "Our DFT code, r²SCAN single point with band energies, 3 runs (8 atoms, 5×5×5 k-mesh): from 6 s (bands at 4 k-points) to 11 s (bands at 36 k-points) on 4 vCPUs (AMD EPYC), summing to 23 s.", "Our DFT code, HSE06 single point (8 atoms, 54 k-points): 17 s on 16 vCPUs (AMD EPYC).", "Our DFT code, r²SCAN DFPT Γ-point phonons, permittivity and Born charges with their ground state (8 atoms, 5×5×5 k-mesh, 7×7×7 k-mesh for the density and further k-points of its own for the field's response): 27 s on 16 vCPUs (AMD EPYC).", "pydefect, finite-size charge corrections, 24 runs: 2 s each on 4 vCPUs (AMD EPYC), summing to 48 s.", "Its runs, timed or not, include those on the perfect crystal, and any on an element, but not those behind its hull of competing phases."]}}